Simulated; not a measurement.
{"formula": "InSn4As5", "space_group": "R3m", "property": "spin–orbit splittings at the band edges", "method": {"name": "r²SCAN with spin–orbit coupling", "program": "dft", "known_error": "In our tests on 11 semiconductors with no atom heavier than tellurium, r²SCAN's split-off energies were typically 5% under the measured ones (in Carrier and Wei, arXiv:cond-mat/0403409), while its gaps are usually too narrow, and its spin splittings have had only one test against measurement (Sakano et al., arXiv:1205.3005)."}, "notes": ["The bands, and so the gap, were made self-consistent with spin–orbit coupling, with no atom moved.", "Coordinates of k are in the reciprocal axes of the conventional cell."], "caution": "The crystal's structure or ground state is in some doubt; see the notes after the results.", "values": {"r²SCAN_gap_without_the_coupling_eV": 0.42, "r²SCAN_gap_with_the_coupling_eV": 0.38, "valence_top_at": "near k = (0.05, 0.05, 0.01)", "conduction_bottom_at": "Γ", "valence_spin_splitting_meV": 45, "conduction_spin_splitting_meV": 0, "conduction_spin_splitting_coefficient_α_eV_Å": 0.13}, "structure": {"cell": {"a": 4.119, "c": 65.685}, "sites": [["In", "3a", 0, 0, 0], ["Sn", "3a", 0, 0, 0.1947], ["Sn", "3a", 0, 0, 0.3887], ["Sn", "3a", 0, 0, 0.6074], ["Sn", "3a", 0, 0, 0.8017], ["As", "3a", 0, 0, 0.155], ["As", "3a", 0, 0, 0.3492], ["As", "3a", 0, 0, 0.546], ["As", "3a", 0, 0, 0.7399], ["As", "3a", 0, 0, 0.9606]], "relaxed_in": "r²SCAN+rVV10", "starting_structure": "a calculated one from the Alexandria database"}, "ground_state": {"method": "r²SCAN+rVV10", "program": "dft", "energy_above_hull_meV_per_atom": 106, "magnetic_order": "none"}, "notes_on_the_results": {"notes": ["Without the coupling, neither edge is a threefold level that lies clear of the other bands, so no split-off energy is given.", "Spins at the valence edge: the band's two branches lie 45 meV apart. The edge lies 0.151 Å⁻¹ from Γ, where time reversal makes them meet, and 98 meV higher than the band there. That is more than the splitting, so the edge has been moved by something else, and no linear coefficient describes it. Close to Γ the band's branches part by 2αk, with α of 0.67 eV Å across [0 0 1] and next to nothing along it, which doesn't count as the edge's.", "Spins at the conduction edge: the band's two branches lie within 1 meV of each other. Near Γ they part by 2αk, with a linear coefficient α of 0.13 eV Å across [0 0 1] and next to nothing along it. The spins circle round the point at right angles to k, in Rashba's pattern. Their component along any one axis makes up at most 50% of their squared length, with each direction of k weighted by its splitting squared. Rashba's pattern makes up 100% of the spins' squared length, with the same weights.", "The remaining notes are on the crystal's structure and ground state.", "In r²SCAN+rVV10, a gap as narrow as this crystal's is often half the real one, or less."]}, "run_times": {"this_property": ["r²SCAN single point, 2 runs (10 atoms): 11 s (49 k-points) and 19 s (169 k-points) on 4 vCPUs (AMD EPYC).", "r²SCAN single point with band energies, 3 runs (10 atoms, 100 k-points): from 16 s (bands at 8 k-points) to 40 s (bands at 49 k-points) on 4 vCPUs (AMD EPYC), summing to 75 s.", "r²SCAN+SOC single point with band energies (10 atoms, 49 k-points, with a search for the band edges over many further k-points): 45 s on 16 vCPUs (AMD EPYC).", "Together these used 19 vCPU-minutes."]}}